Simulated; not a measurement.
{"formula": "MgAl2O4", "space_group": "Fd-3m", "property": "the optical frequencies, with the atoms that move in each", "method": {"name": "lattice dynamics at Γ, starting from the crystal as relaxed in PBE+D3", "program": "our DFT code", "run_in": "PBE+D3", "as_run": ["Our DFT code calculated the vibrations at Γ by perturbation theory in PBE+D3, for the relaxed crystal."], "in_general": "The harmonic frequencies at the zone centre of the primitive cell are calculated in the ground state's own method and magnetic order, for a metal or an insulator. They leave out the longitudinal shift, anharmonicity and the rest of the zone, so they can't show that a crystal is stable. Against 15 or more crystals' measurements, r²SCAN's and HSE06's highest frequency was typically 2 or 3% off, more if soft. Our DFT code gives the force constants, or VASP the forces on displaced atoms, from which our own scripts take them. The scripts impose the crystal's symmetry and the acoustic sum rule, and find the modes."}, "notes": ["Our DFT code calculated the vibrations at Γ by perturbation theory in PBE+D3, for the relaxed crystal."], "values": {"lowest_optical_vibration_at_Γ_in_cm⁻¹": 254, "highest_vibration_at_Γ_without_the_longitudinal_shift_in_cm⁻¹": 750}, "structure": {"origin_choice": 2, "cell": {"a": 8.112}, "sites": [["Mg", "8a", 0.125, 0.125, 0.125], ["Al", "16d", 0.5, 0.5, 0.5], ["O", "32e", 0.2633, 0.2633, 0.2633]], "relaxed_in": "PBE+D3", "starting_structure": "a measured one from the Crystallography Open Database"}, "notes_on_the_results": {"notes": ["Optical vibrations at Γ in cm⁻¹, each with the element that has the largest share of its kinetic energy: 254 (×3, 79% Al), 297 (×3, 50% Mg), 307 (×3, 70% Mg), 335 (×3, 100% O), 383 (×2, 100% Al), 395 (×2, 100% O), 448 (×3, 79% O), 466 (×3, 52% Al), 547 (×3, 77% O), 571 (×3, 47% Al), 585 (×2, 100% O), 647 (100% Al), 655 (×3, 92% O), 663 (×3, 61% O), 735 (100% O), 750 (100% O). In a polar crystal these are the transverse frequencies.", "Each element's frequency in cm⁻¹, if one of its atoms moved in every primitive cell, all in step, with the other atoms held, as a root mean square over sites and directions: Mg 397, Al 442 and O 514. The root mean square of all the frequencies at Γ, with the three acoustic ones as zero, is 479 cm⁻¹."]}, "run_times": {"this_calculation": ["Our DFT code, PBE+D3 DFPT Γ-point phonons with their ground state (14 atoms, 4×4×4 k-mesh): 45 s on 4 vCPUs (Intel Xeon)."]}}